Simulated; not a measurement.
{"material": "C2/m Ni₃Sn₄(100) on P4₂/mnm TaO₂(100)", "family": "joints between two conductors", "design": {"substrate": "TaO2", "film": "Ni3Sn4", "fit": 1}, "method": "One abrupt interface between two stoichiometric slabs in vacuum, at 0 K, with the film strained to the substrate. Indices are on the axes of each space group's standard setting. Each crystal was relaxed beforehand in r²SCAN+rVV10 in VASP. The learned potential PET-MAD ranked its faces and endings, and with D3 chose the arrangement, and but for magnetic metals and some other magnets set the film's thinning and inner displacements and each slab's far face, which DFT holds as they are. r²SCAN+rVV10 in our DFT code (PAW, 480 eV, dipole correction) relaxed up to 6 Å on each side of the interface, and the same atoms of each slab alone, for up to three pairs of endings. The values are those of the pair with the highest work of separation less the cost of its two cuts, which is the potential's less what the bare slabs gain in DFT. That pair's bare film is then compared, by its shape, with a table, made once beforehand, of the substrates that this library's calculations relaxed for the same cut of its face. Here the most like of them lies clearly above the lowest in a cell that tiles this one, of those with no more paired anions. So the film is also started from that lowest slab, strained to fit, and relaxed and run in the same way as the search's. It ends 0.37 J/m² lower, so the work of separation, the film's bare levels and the contact potential are that film's.", "check_against_measurements": {"summary": "The works were compared with published values for 30 pairs. The 6 pairs of solid elements, whose values rest on estimated surface energies, were 0.27 J/m² off (root mean square), but the 24 of a metal on a carbide, nitride or boride, mostly measured as liquid drops and then raised by 28% (the median by which the solid metals' calculated surface energies exceed their liquids' measured surface tensions), were 1.3 J/m² too high on average, and their differences hardly beat predicting none (1.15 against 1.26 J/m²). The work functions of 41 faces, nearly all of elements, were 0.31 eV off, and 0.11 eV too low on average. Works between other compounds, and the distance, are unchecked. About a fifth of the library was added after this comparison: most of its magnets, ordered alloys and semimetals, every crystal of over 24 atoms, and those with Pr, Nd or a noble gas.", "properties": {"work of separation": {"bar": "missed, with an error in a change of 1.18 J/m², against a bar of 0.45 and 1.44 for predicting no change", "least_change_taken_as_resolved": "1.45 J/m²"}, "contact potential": {"bar": "missed, with an error in a change of 0.41 eV, against a bar of 0.30 and 0.82 for predicting no change", "least_change_taken_as_resolved": "0.45 eV"}}}, "warnings": ["Nothing tests how far the two crystals would react in time, or whether this interface could be grown. Other faces, endings or oxygen contents can give very different values."], "caution": "Some of these results are doubtful; see the notes after them.", "substrate": {"formula": "TaO2", "space_group": "P4_2/mnm", "lattice_lengths_A": [4.948, 4.948, 2.853], "face": "(100)", "cells_in_the_ending": 1, "outer_planes_before_relaxing": "O, Ta at 1.1 Å, O at 2.1 Å, O at 2.5 Å", "on_the_relaxed_bare_face": "each element's outermost atom lies at a depth of 0.0 Å for O and 1.3 Å for Ta", "bare_work_function_eV": 4.48}, "film": {"formula": "Ni3Sn4", "space_group": "C2/m", "lattice_lengths_A": [12.135, 4.041, 5.201], "face": "(100)", "cells_in_the_ending": 1, "outer_planes_before_relaxing": "Ni, Sn at 0.8 Å, Sn at 2.0 Å, Ni at 2.5 Å", "on_the_relaxed_bare_face": "each element's outermost atom lies at a depth of 0.0 Å for Ni and 0.0 Å for Sn", "note": "The lattice lengths are the unstrained crystal's, and the bare levels the strained film's.", "bare_work_function_eV": 4.35}, "fit": "5 cells of Ni₃Sn₄(100) on 7 of TaO₂(100), with [001] along [010], in 98.8 Å² and 175 atoms; the film is strained by −1.1% and −4.9% in the plane and +2.8% along its normal", "values": {"work_of_separation_J_per_m2": 1.1, "shortest_distance_across_A": 1.89, "contact_potential_eV": -0.13}, "standard_errors": {}, "definitions": {"work_of_separation_J_per_m2": "The energy to part the interface into two relaxed slabs, with the film still strained.", "shortest_distance_across_A": "The shortest distance between an atom of the substrate and one of the film.", "contact_potential_eV": "The film's work function less the substrate's, on the bare faces that join."}, "search": ["the learned potential PET-MAD, with D3's dispersion, relaxed 48 placings of 3 pairs of endings, and has a work of separation of 1.60 J/m² for this one, against its own bare slabs", "TaO₂ ends, before relaxing and in one cell of its face, in O, Ta at 1.1 Å, O at 2.1 Å, O at 2.5 Å", "Ni₃Sn₄ ends, before relaxing and in one cell of its face, in Ni, Sn at 0.8 Å, Sn at 2.0 Å, Ni at 2.5 Å"], "other_endings": ["with Ni₃Sn₄ ending in Sn, Ni at 0.8 Å, Sn at 1.7 Å, Sn at 2.9 Å, the search's own cells rank 0.25 J/m² behind in the same DFT, and that pair was taken no further", "with Ni₃Sn₄ ending in Sn, Ni at 0.5 Å, Ni at 1.3 Å, Sn at 1.8 Å, the search's own cells rank 0.55 J/m² behind in the same DFT, and that pair was taken no further"], "bonding": "shortest distance across 1.89 Å (Ni–O, the film's atom first); contacts within 1.17 times their covalent radii and 0.7 Å of both atoms' shortest: Ni–O 5.1 per nm² at 1.89–2.04 Å, Ni–Ta 4.0 per nm² at 2.58–2.64 Å, Sn–Ta 5.1 per nm² at 2.88–3.17 Å", "structure": {"cell_A": [[0.0, 4.948, 0.0], [-19.974, 0.0, 0.0], [0.0, 0.0, 38.4]], "symbols": "O Ta O O Ta O O Ta O O Ta O O Ta O O Ta O O Ta O O Ta O O Ta O O Ta O O Ta O O Ta O O Ta O O Ta O O Ta O O Ta O O Ta O O Ta O O Ta O O Ta O O Ta O O Ta O O Ta O O Ta O O Ta O O Ta O O Ta O O Ta O O Ta O O Ta O O Ta O O Ta O O Ta O O Ta O O Ta O Sn Sn Ni Ni Sn Sn Ni Sn Sn Ni Ni Sn Sn Ni Sn Sn Ni Ni Sn Sn Ni Sn Sn Ni Ni Sn Sn Ni Sn Sn Ni Ni Sn Sn Ni Sn Sn Ni Ni Sn Sn Ni Sn Sn Ni Ni Sn Sn Ni Sn Sn Ni Ni Sn Sn Ni Sn Sn Ni Ni Sn Sn Ni Sn Sn Ni Ni Sn Sn Ni", "substrate_atoms": 105, "positions_from_the_learned_potential_A": [[-15.69, 0.39, 7.28], [-17.12, 4.9, 8.52], [-15.69, 3.62, 9.21], [-17.12, 1.28, 9.87], [-15.69, 2.45, 10.89], [-17.12, 3.62, 11.86], [-15.7, 1.1, 12.31], [-17.12, 0.0, 13.36], [-15.69, 3.83, 14.36], [-17.15, 1.39, 14.77], [-15.85, 2.49, 15.85], [-17.15, 3.69, 16.78], [-15.62, 1.02, 17.2], [-17.04, 0.11, 18.39], [-15.79, 3.73, 18.97], [-12.84, 0.39, 7.28], [-14.26, 4.9, 8.52], [-12.84, 3.62, 9.21], [-14.27, 1.28, 9.87], [-12.84, 2.45, 10.89], [-14.27, 3.62, 11.86], [-12.84, 1.1, 12.31], [-14.27, 0.0, 13.36], [-12.84, 3.85, 14.34], [-14.3, 1.47, 14.78], [-12.84, 2.42, 15.8], [-14.26, 3.44, 16.69], [-12.84, 0.92, 17.09], [-14.19, 4.92, 18.33], [-12.84, 3.58, 18.92], [-9.98, 0.39, 7.28], [-11.41, 4.9, 8.52], [-9.98, 3.62, 9.21], [-11.42, 1.28, 9.87], [-9.99, 2.45, 10.89], [-11.42, 3.62, 11.86], [-9.99, 1.1, 12.31], [-11.41, 0.0, 13.36], [-10.0, 3.84, 14.36], [-11.38, 1.47, 14.78], [-9.83, 2.49, 15.85], [-11.42, 3.45, 16.69], [-10.07, 1.02, 17.2], [-11.49, 4.92, 18.33], [-9.89, 3.72, 18.98], [-7.13, 0.39, 7.28], [-8.56, 4.9, 8.52], [-7.13, 3.62, 9.21], [-8.56, 1.28, 9.87], [-7.13, 2.45, 10.89], [-8.56, 3.62, 11.86], [-7.14, 1.1, 12.31], [-8.56, 0.0, 13.36], [-7.13, 3.83, 14.34], [-8.54, 1.39, 14.77], [-7.14, 2.47, 15.89], [-8.54, 3.69, 16.77], [-7.11, 1.1, 17.33], [-8.65, 0.11, 18.39], [-7.11, 4.22, 19.2], [-4.28, 0.39, 7.28], [-5.7, 4.9, 8.52], [-4.28, 3.62, 9.21], [-5.71, 1.28, 9.87], [-4.28, 2.45, 10.89], [-5.71, 3.62, 11.86], [-4.28, 1.1, 12.31], [-5.71, 0.0, 13.36], [-4.27, 3.84, 14.32], [-5.72, 1.41, 14.75], [-4.37, 2.48, 15.81], [-5.68, 3.67, 16.74], [-4.22, 1.01, 17.1], [-5.54, 0.05, 18.33], [-4.33, 3.63, 18.97], [-1.42, 0.39, 7.28], [-2.85, 4.9, 8.52], [-1.42, 3.62, 9.21], [-2.86, 1.28, 9.87], [-1.43, 2.45, 10.89], [-2.86, 3.62, 11.86], [-1.43, 1.1, 12.31], [-2.85, 0.0, 13.36], [-1.43, 3.84, 14.32], [-2.86, 1.49, 14.75], [-1.33, 2.48, 15.81], [-2.86, 3.48, 16.69], [-1.5, 1.02, 17.1], [-2.86, 0.0, 18.32], [-1.38, 3.63, 18.97], [-18.54, 0.39, 7.28], [-19.97, 4.9, 8.52], [-18.54, 3.62, 9.21], [-0.0, 1.28, 9.87], [-18.55, 2.45, 10.89], [-0.0, 3.62, 11.86], [-18.55, 1.1, 12.31], [0.0, 0.0, 13.36], [-18.55, 3.83, 14.34], [-19.97, 1.4, 14.75], [-18.55, 2.47, 15.88], [-0.03, 3.67, 16.74], [-18.58, 1.1, 17.33], [-0.18, 0.05, 18.33], [-18.58, 4.21, 19.19], [-2.85, 1.5, 31.12], [-0.86, 3.68, 30.16], [-0.86, 1.16, 29.35], [-2.85, 2.58, 28.6], [-2.85, 0.09, 28.1], [-0.85, 2.32, 26.96], [-2.85, 3.62, 26.03], [-4.87, 0.0, 25.12], [-2.85, 2.19, 23.99], [-2.85, 4.65, 23.45], [-4.88, 1.12, 22.66], [-0.83, 3.58, 22.02], [-2.86, 0.8, 21.07], [-0.99, 1.98, 19.92], [-6.85, 1.5, 31.12], [-4.85, 3.68, 30.16], [-4.85, 1.16, 29.35], [-6.85, 2.58, 28.6], [-6.85, 0.09, 28.1], [-4.85, 2.32, 26.96], [-6.85, 3.62, 26.03], [-8.83, 0.0, 25.13], [-6.87, 2.22, 23.99], [-6.88, 4.7, 23.34], [-8.86, 1.15, 22.59], [-4.88, 3.58, 22.02], [-6.91, 1.26, 20.88], [-4.72, 1.98, 19.91], [-10.84, 1.5, 31.12], [-8.85, 3.68, 30.16], [-8.85, 1.16, 29.35], [-10.84, 2.58, 28.6], [-10.84, 0.09, 28.1], [-8.84, 2.32, 26.96], [-10.84, 3.62, 26.03], [-12.84, 4.94, 25.18], [-10.82, 2.19, 24.02], [-10.84, 4.65, 23.45], [-12.84, 1.09, 22.8], [-8.87, 3.61, 22.03], [-10.96, 0.82, 21.04], [-9.16, 2.1, 19.92], [-14.84, 1.5, 31.12], [-12.84, 3.68, 30.16], [-12.84, 1.16, 29.35], [-14.84, 2.58, 28.6], [-14.84, 0.09, 28.1], [-12.84, 2.32, 26.96], [-14.84, 3.62, 26.03], [-16.85, 0.0, 25.13], [-14.86, 2.19, 24.02], [-14.84, 4.65, 23.45], [-16.82, 1.15, 22.59], [-12.84, 3.5, 22.05], [-14.73, 0.82, 21.04], [-12.85, 1.98, 19.92], [-18.83, 1.5, 31.12], [-16.84, 3.68, 30.16], [-16.83, 1.16, 29.35], [-18.83, 2.58, 28.6], [-18.83, 0.09, 28.1], [-16.83, 2.32, 26.96], [-18.83, 3.62, 26.03], [-0.84, 0.0, 25.12], [-18.82, 2.22, 23.99], [-18.81, 4.7, 23.34], [-0.83, 1.12, 22.65], [-16.82, 3.61, 22.03], [-18.77, 1.26, 20.88], [-16.53, 2.1, 19.92]], "relaxed_positions_A": [[-15.69, 0.39, 7.28], [-17.12, 4.9, 8.52], [-15.69, 3.62, 9.21], [-17.12, 1.28, 9.87], [-15.69, 2.45, 10.89], [-17.12, 3.62, 11.86], [-15.7, 1.1, 12.31], [-17.12, 0.0, 13.36], [-15.68, 3.84, 14.36], [-17.14, 1.4, 14.76], [-15.82, 2.47, 15.85], [-17.14, 3.65, 16.77], [-15.64, 1.0, 17.18], [-17.03, 0.05, 18.39], [-15.79, 3.7, 19.01], [-12.84, 0.39, 7.28], [-14.26, 4.9, 8.52], [-12.84, 3.62, 9.21], [-14.27, 1.28, 9.87], [-12.84, 2.45, 10.89], [-14.27, 3.62, 11.86], [-12.84, 1.1, 12.31], [-14.27, 0.0, 13.36], [-12.84, 3.86, 14.36], [-14.28, 1.46, 14.78], [-12.84, 2.46, 15.83], [-14.27, 3.46, 16.73], [-12.84, 0.99, 17.15], [-14.15, 4.96, 18.39], [-12.84, 3.58, 18.99], [-9.98, 0.39, 7.28], [-11.41, 4.9, 8.52], [-9.98, 3.62, 9.21], [-11.42, 1.28, 9.87], [-9.99, 2.45, 10.89], [-11.42, 3.62, 11.86], [-9.99, 1.1, 12.31], [-11.41, 0.0, 13.36], [-10.0, 3.84, 14.36], [-11.41, 1.46, 14.78], [-9.86, 2.47, 15.85], [-11.41, 3.46, 16.73], [-10.04, 1.01, 17.17], [-11.5, 4.97, 18.4], [-9.88, 3.67, 19.02], [-7.13, 0.39, 7.28], [-8.56, 4.9, 8.52], [-7.13, 3.62, 9.21], [-8.56, 1.28, 9.87], [-7.13, 2.45, 10.89], [-8.56, 3.62, 11.86], [-7.14, 1.1, 12.31], [-8.56, 0.0, 13.36], [-7.13, 3.85, 14.36], [-8.54, 1.4, 14.75], [-7.15, 2.43, 15.89], [-8.54, 3.66, 16.77], [-7.11, 1.07, 17.31], [-8.68, 0.05, 18.38], [-7.11, 4.29, 19.3], [-4.28, 0.39, 7.28], [-5.7, 4.9, 8.52], [-4.28, 3.62, 9.21], [-5.71, 1.28, 9.87], [-4.28, 2.45, 10.89], [-5.71, 3.62, 11.86], [-4.28, 1.1, 12.31], [-5.71, 0.0, 13.36], [-4.27, 3.85, 14.34], [-5.71, 1.41, 14.75], [-4.36, 2.48, 15.82], [-5.69, 3.62, 16.75], [-4.23, 1.0, 17.1], [-5.53, 0.02, 18.34], [-4.33, 3.61, 19.0], [-1.42, 0.39, 7.28], [-2.85, 4.9, 8.52], [-1.42, 3.62, 9.21], [-2.86, 1.28, 9.87], [-1.43, 2.45, 10.89], [-2.86, 3.62, 11.86], [-1.43, 1.1, 12.31], [-2.85, 0.0, 13.36], [-1.44, 3.85, 14.34], [-2.86, 1.48, 14.76], [-1.35, 2.48, 15.82], [-2.86, 3.45, 16.71], [-1.49, 1.0, 17.1], [-2.86, 0.04, 18.37], [-1.39, 3.61, 19.0], [-18.54, 0.39, 7.28], [-19.97, 4.9, 8.52], [-18.54, 3.62, 9.21], [-0.0, 1.28, 9.87], [-18.55, 2.45, 10.89], [-0.0, 3.62, 11.86], [-18.55, 1.1, 12.31], [0.0, 0.0, 13.36], [-18.56, 3.85, 14.36], [-19.98, 1.41, 14.75], [-18.53, 2.43, 15.88], [-0.02, 3.61, 16.76], [-18.58, 1.07, 17.3], [-0.19, 0.02, 18.34], [-18.58, 4.28, 19.29], [-2.86, 1.47, 31.21], [-0.87, 3.65, 30.25], [-0.86, 1.13, 29.44], [-2.86, 2.56, 28.69], [-2.86, 0.06, 28.19], [-0.86, 2.29, 27.04], [-2.86, 3.59, 26.12], [-4.87, -0.02, 25.18], [-2.86, 2.16, 24.08], [-2.86, 4.62, 23.48], [-4.91, 1.08, 22.69], [-0.85, 3.53, 22.09], [-2.86, 0.85, 21.13], [-0.97, 1.95, 19.96], [-6.86, 1.47, 31.21], [-4.86, 3.65, 30.25], [-4.86, 1.13, 29.44], [-6.85, 2.56, 28.69], [-6.85, 0.06, 28.19], [-4.86, 2.29, 27.04], [-6.85, 3.59, 26.12], [-8.83, -0.02, 25.2], [-6.87, 2.18, 24.07], [-6.87, 4.64, 23.39], [-8.86, 1.08, 22.65], [-4.87, 3.53, 22.09], [-6.95, 1.23, 20.89], [-4.75, 1.95, 19.97], [-10.85, 1.47, 31.21], [-8.85, 3.65, 30.25], [-8.85, 1.13, 29.44], [-10.85, 2.56, 28.69], [-10.85, 0.06, 28.19], [-8.85, 2.29, 27.04], [-10.85, 3.59, 26.12], [-12.85, 4.92, 25.26], [-10.82, 2.14, 24.12], [-10.84, 4.6, 23.55], [-12.85, 1.05, 22.88], [-8.89, 3.54, 22.11], [-10.97, 0.74, 21.14], [-9.21, 2.03, 19.97], [-14.84, 1.47, 31.21], [-12.85, 3.65, 30.25], [-12.85, 1.13, 29.44], [-14.84, 2.56, 28.69], [-14.84, 0.06, 28.19], [-12.85, 2.29, 27.04], [-14.84, 3.59, 26.12], [-16.86, -0.02, 25.19], [-14.88, 2.15, 24.11], [-14.85, 4.61, 23.54], [-16.83, 1.09, 22.65], [-12.85, 3.46, 22.16], [-14.71, 0.76, 21.12], [-12.83, 1.98, 20.0], [-18.84, 1.47, 31.21], [-16.84, 3.65, 30.25], [-16.84, 1.13, 29.44], [-18.84, 2.56, 28.69], [-18.84, 0.06, 28.19], [-16.84, 2.29, 27.04], [-18.84, 3.59, 26.12], [-0.84, -0.02, 25.18], [-18.82, 2.18, 24.07], [-18.82, 4.65, 23.39], [-0.81, 1.08, 22.69], [-16.81, 3.55, 22.11], [-18.74, 1.24, 20.9], [-16.49, 2.03, 19.96]], "largest_force_eV_per_A": 0.07}, "notes_on_the_results": {"warnings": ["Alone, the slab of TaO₂ has rearranged, moving an atom of O by 1.4 Å. Its bare levels are that slab's, and the work is measured against it.", "Alone, the slab of Ni₃Sn₄ has rearranged, moving an atom of Ni by 2.5 Å. Its bare levels are that slab's, and the work is measured against it.", "The joined cell is the search's own, and wasn't started again from the lower bare film, so it may not be the lowest. A lower one would have a higher work, and could have another line-up and dipole.", "The comparison with measurements had each search's own bare slabs and joined cell, so it doesn't test a work that is found this way."]}, "run_times": ["structure search with the learned potential PET-MAD and D3 (175 atoms): 389 s on 16 vCPUs (AMD EPYC).", "r²SCAN+rVV10 relaxation of a slab in our DFT code, 7 runs (70 to 175 atoms): 174 to 3,021 s each on 16 vCPUs (AMD EPYC, Intel Xeon).", "r²SCAN+rVV10 single point of a slab in our DFT code, 3 runs (175 atoms): 252 to 301 s each on 60 vCPUs (Intel Xeon).", "r²SCAN+rVV10 single point of a slab in our DFT code, 4 runs (70 to 105 atoms): 108 to 176 s each on 16 vCPUs (AMD EPYC, Intel Xeon).", "r²SCAN+rVV10 relaxation of the film that starts from the table's slab in our DFT code (70 atoms): 240 s on 16 vCPUs (Intel Xeon).", "r²SCAN+rVV10 single point of the film that starts from the table's slab in our DFT code (70 atoms): 418 s on 16 vCPUs (Intel Xeon)."]}